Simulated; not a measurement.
{"formula": "V2C", "space_group": "Pbcn", "property": "relaxed structure and ground state", "method": {"name": "AM05", "program": "VASP 6.6.1", "in_general": "The crystal is relaxed with density functional theory in VASP, a plane-wave PAW code, using AM05, a GGA functional, with spin. DFT starts from a learned potential's guess (PET-MAD or PET-OMat) where that lies near the starting structure, and from the starting structure too where the guess goes far. A few collinear magnetic orders are tried wherever a moment survives, and the relaxation keeps the starting symmetry unless such an order lowers it. All this is at 0 K, for perfectly ordered crystals, without zero-point energy, spin–orbit coupling, a Hubbard U or long-range dispersion forces. VASP gives the energies, forces and stresses, and our own optimiser moves the atoms and the cell, with the stress corrected for the finite cutoff."}, "values": {"volume_Å3_per_atom": 10.58, "density_g_per_cm3": 5.96, "band_gap_eV": 0.0, "magnetic_order": "none"}, "structure": {"cell": {"a": 4.508, "b": 5.665, "c": 4.974}, "sites": [["V", "8d", 0.246, 0.1185, 0.0766], ["C", "4c", 0, 0.3732, 0.25]], "relaxed_in": "AM05", "starting_structure": "a measured one from the Crystallography Open Database", "before_relaxation": {"space_group": "Pbcn", "cell": {"a": 4.567, "b": 5.744, "c": 5.026}, "sites": [["V", "8d", 0.247, 0.132, 0.079], ["C", "4c", 0, 0.38, 0.25]]}}, "measured": ["Measured at an unlisted temperature: a = 4.567 Å, b = 5.744 Å and c = 5.026 Å (Dopovidi Akademii Nauk Ukrains'koi RSR, Seriya A: Fiziko-Matematichni Ta Tekhnichni Nauki 41, 387, 1979; COD 1533881). The relaxed volume is 3.7% smaller. In the measured cell, the relaxed fractional coordinates put every atom within 0.08 Å of its measured place."], "notes_on_the_results": {"notes": ["Relaxed V₂C: space group Pbcn, 12 atoms in the primitive cell, 10.58 Å³ per atom, 5.96 g/cm³", "Neighbours: V has 3 C (1 at 1.99, 1 at 2.00 and 1 at 2.01 Å) and 12 V at 2.70 to 2.90 Å. C has 6 V (2 at 1.99, 2 at 2.00 and 2 at 2.01 Å) [CV₆ octahedron].", "Elemental C couldn't be calculated in AM05, so there is no formation energy.", "Magnetism: no moments. No lower state came from starting with parallel or opposed spins.", "Band gap (AM05): none, so it is a metal. The density of states at the Fermi level, averaged over about 0.1 eV, is 0.51 per eV per atom."]}, "run_times": {"this_calculation": ["VASP, AM05 single point, 9 runs (12 atoms): from 45 s (200 k-points, light settings) to 2.0 min (360 k-points) on 16 vCPUs, summing to 11 min.", "The learned potential PET-OMat, finite-difference Hessian to precondition DFT's relaxation (12 atoms): 11 s on 4 vCPUs (AMD EPYC).", "VASP, AM05 relaxation (12 atoms, 160 k-points, 4 steps): 3.0 min on 16 vCPUs (Intel Xeon).", "VASP, AM05 single point with band energies (12 atoms, 360 k-points, bands at 180 k-points): 3.5 min on 16 vCPUs (AMD EPYC).", "Together these used 4.7 vCPU-hours."]}}